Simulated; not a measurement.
{"formula": "Th2Cd3Sn3", "space_group": "Pmmm", "property": "orbital make-up of the electronic states", "method": {"name": "r²SCAN, with Löwdin's projections of the states", "program": "our DFT code", "known_error": "In our tests on 61 crystals, our DFT code and VASP agreed within 0.05 eV on a centre and 1 point on a share nine times in ten, but another choice of orbitals often changes a share by 10 to 60% of itself, and typically moves a centre by 0.1 eV, or by 0.3 for an early metal's d and 0.7 for a metal's p."}, "notes": ["Our DFT code projects the states on free atoms' orbitals, made orthogonal by Löwdin's method, and our own script averages over energy, so counts and shares are approximate.", "A shell's centre is the mean energy of the middle 80% of its filled states, over all its element's atoms, and its marks are the means around their 10% and 90% points. Its count includes its share of the bonds, so a formally empty shell has one too.", "In our tests against measurement (in arXiv:1505.05245 and arXiv:2007.11150), r²SCAN put the d states of Zn and Cd 1.6 to 3.2 eV too high.", "Energies are from the Fermi level, and states are counted down to −12 eV, or −17 for Th 6d, Cd 4d, Sn 5s and Sn 5p. A shell may have gaps between its marks, so its centre is a mean and needn't be a level. Weight in a distant band can pull a mark far out, and the centre too.", "Densities of states are of both spins, and are converged to about 5%, except beside narrow peaks and in dips. Those at the Fermi level are averaged over about 0.1 eV, so beside a steep edge they take in its tail.", "The rest of the states lies in shells that aren't named, such as most elements' outer s, or in no orbital, as between the atoms. Most metals' empty p shells aren't projected on, so their neighbours' counts and shares take in part of that weight.", "The d shell of Th is wide enough to take in part of the neighbours' states, so its weight in the filled states and at the Fermi level can be too high.", "The f shell of Th is empty in the free atom, so its count is mixed in from other states, and its weight in the filled states and at the Fermi level depends much on the projection.", "These states are calculated without spin–orbit coupling, which would split Sn 5p, Th 5f and Th 6d."], "structure": {"cell": {"a": 4.698, "b": 4.851, "c": 9.131}, "sites": [["Th", "2q", 0, 0, 0.2567], ["Cd", "1e", 0, 0.5, 0], ["Cd", "2t", 0.5, 0.5, 0.2374], ["Sn", "1b", 0.5, 0, 0], ["Sn", "1d", 0.5, 0, 0.5], ["Sn", "1g", 0, 0.5, 0.5]], "relaxed_in": "r²SCAN", "starting_structure": "a calculated one from the Alexandria database"}, "values": {"filled_shells": {"Th 6d": {"electrons_per_atom": 3.4, "centre_eV": -2.44, "lower_mark_eV": -6.8, "upper_mark_eV": -0.5}, "Th 5f": {"electrons_per_atom": 0.5, "centre_eV": -1.15, "lower_mark_eV": -4.6, "upper_mark_eV": -0.1}, "Cd 4d": {"electrons_per_atom": 9.9, "centre_eV": -9.14, "lower_mark_eV": -9.4, "upper_mark_eV": -8.8}, "Sn 5s": {"electrons_per_atom": 1.5, "centre_eV": -7.31, "lower_mark_eV": -9.4, "upper_mark_eV": -3.5}, "Sn 5p": {"electrons_per_atom": 2.8, "centre_eV": -2.63, "lower_mark_eV": -5.9, "upper_mark_eV": -0.8}}, "states_at_the_fermi_level_per_eV_per_atom": 0.56, "mean_states_per_eV_per_atom_in_ranges_from_the_fermi_level": {"−1.5 to 0 eV": 0.46, "−0.3 to 0 eV": 0.49, "0 to 0.3 eV": 0.58, "0 to 1.5 eV": 0.74}, "shares_at_the_fermi_level_percent": {"Th 6d": 30, "Sn 5p": 26, "Th 5f": 22, "Sn 5s": 3, "Cd 4d": 1, "the rest": 18}, "states_at_the_fermi_level_per_eV_per_atom_of_its_element": {"Th 6d": 0.68, "Th 5f": 0.48, "Cd 4d": 0.01, "Sn 5s": 0.047, "Sn 5p": 0.39}}, "ground_state": {"method": "r²SCAN", "program": "our DFT code", "energy_above_hull_meV_per_atom": 29, "magnetic_order": "none"}, "notes_on_the_results": {"notes": ["Within 1.5 eV of the Fermi level the density of states, per eV and atom and averaged over about 0.1 eV, is highest (1.01) at the upper end of that range. Within 1.5 eV of the Fermi level it is lowest (0.38) at −1.20 eV."]}, "run_times": {"this_property": ["Our DFT code, r²SCAN single point with density of states (8 atoms, 256 k-points, 1,568-point k-mesh for the density of states): 38 s on 16 vCPUs (Intel Xeon)."]}}